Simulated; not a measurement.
{"formula": "Pb2CoPuO6", "space_group": "C2/m", "property": "relaxed structure and formation energy", "method": {"name": "r²SCAN+U (U = 2.3 eV on Co)", "program": "dft", "known_error": "On oxides and halides with a U in our tests, it missed measured formation enthalpies by 0.03 eV per atom and volumes by 1% on average."}, "notes": ["A learned potential took the relaxation's first steps, and DFT finished it. No distortion of lower symmetry was looked for, except any that an order of spins or orbitals brings, so the crystal may be unstable against one.", "The values with spin–orbit coupling rest on a further run, with no atom moved and the spins started along c. All the others leave it out. With Pa to Cm we haven't tested the coupling's effect on the formation energy against measurement, and it can differ much between functionals and between programs.", "The hull is built from a list of measured and predicted phases of these elements, in the same method. Most of those were relaxed by a learned potential and then loosely by DFT, which in a few left the potential's cell as it was.", "The energies of the metals with a U, and of O₂, F₂ and Cl₂, each have a shift that is fitted to measured formation enthalpies.", "The density takes Pu's mass number as 244.", "A label such as O1 counts that element's sites, in the structure's order.", "Our list of phases has no other structure of this formula, so none was compared.", "A partly filled 5f shell has several states in r²SCAN, and a calculation can end in one that is up to 0.1 eV per atom above the lowest, with another gap and another ranking of the magnetic orders.", "The moments on plutonium are the spins alone, without the orbital moment, which opposes the spin and is usually as large or larger. The real moments on plutonium, and their order, may be quite different, or they may vanish.", "Plutonium has no stable isotope, so this crystal is radioactive.", "r²SCAN+U can choose the wrong magnetic order, or give one to a crystal that really has none."], "caution": "Some of these results are doubtful; see the notes after them.", "structure": {"cell": {"a": 9.872, "b": 5.806, "c": 5.988, "beta": 125.38}, "sites": [["Pb", "4i", 0.2554, 0, 0.7971], ["Co", "2a", 0, 0, 0], ["Pu", "2d", 0, 0.5, 0.5], ["O", "4i", 0.2653, 0, 0.331], ["O", "8j", 0.0527, 0.2462, 0.8077]], "relaxed_in": "r²SCAN+U (U = 2.3 eV on Co)", "before_relaxation": {"source": "a calculated one from the Alexandria database", "space_group": "C2/m", "cell": {"a": 9.994, "b": 5.851, "c": 5.979, "beta": 125.47}, "sites": [["Pb", "4i", 0.2547, 0, 0.7875], ["Co", "2a", 0, 0, 0], ["Pu", "2d", 0, 0.5, 0.5], ["O", "4i", 0.2615, 0, 0.3333], ["O", "8j", 0.048, 0.2474, 0.8007]]}}, "values": {"formation_energy_eV_per_atom": -1.894, "energy_above_hull_meV_per_atom": 99, "band_gap_eV": 0.77, "gap_is_direct": false, "least_direct_gap_eV": 0.88, "density_g_per_cm3": 9.65, "volume_Å3_per_atom": 13.99, "magnetic_order": "ferromagnetic", "kind_of_order_is_decided_in_this_method": true, "net_moment_μB_per_formula_unit": 5.0, "formation_energy_with_spin_orbit_eV_per_atom": -1.877, "band_gap_with_spin_orbit_eV": 0.75, "dimensions_of_bonding": 3, "is_polar": false, "nearest_neighbours_Å": {"Pu–O": 1.92, "Co–O": 2.08, "Pb–O": 2.48}, "neighbours": {"Pb": "7 O (4 at 2.48 to 2.49 and 3 at 2.85 to 2.98 Å) [1 more O at 3.14 Å]", "Co": "6 O (4 at 2.08 and 2 at 2.19 Å) [CoO₆ octahedron, angles 87 to 93°]", "Pu": "6 O (2 at 1.92 and 4 at 2.17 Å, the nearest two 180° apart) [PuO₆ octahedron, uneven bonds, angles 85 to 95°]", "O1": "1 Pu at 1.92 Å, 1 Co at 2.19 Å and 3 Pb (1 at 2.85 and 2 at 2.98 Å)", "O2": "1 Co at 2.08 Å, 1 Pu at 2.17 Å and 2 Pb at 2.48 and 2.49 Å"}, "shortest_distances_of_other_pairs_Å": {"Pb–Co": 3.37, "Pb–Pu": 3.43, "Pb–Pb": 3.83}, "lowest_mixture_of_other_formulas": [{"formula": "Pb3O4", "space_group": "P4_2/mbc", "share_of_atoms": 0.467, "formation_energy_eV_per_atom": -1.251, "structure_is_from": "the Materials Project"}, {"formula": "PuO2", "space_group": "Fm-3m", "share_of_atoms": 0.3, "formation_energy_eV_per_atom": -3.679, "structure_is_from": "the Materials Project"}, {"formula": "Co3O4", "space_group": "Fd-3m", "share_of_atoms": 0.233, "formation_energy_eV_per_atom": -1.309, "structure_is_from": "the Materials Project"}], "energy_above_that_mixture_meV_per_atom": 99}, "notes_on_the_results": {"notes": ["Through its 7 O, Pb shares edges with 4 Pb, 3 Co and 3 Pu, and corners with 2 Pb, 1 Co and 1 Pu. Through its 6 O, Co shares edges with 6 Pb, and corners with 2 Pb and 6 Pu. Through its 6 O, Pu shares edges with 6 Pb, and corners with 2 Pb and 6 Co.", "The formation energy is relative to fcc Pb, Co's fitted energy, distorted δ-Pu (not its usual form, antiferromagnetic in r²SCAN, unlike the real metal) and O₂'s fitted energy.", "Occupations of the d shells' natural orbitals, out of 1 for each spin, with U = 2.3 eV on Co: Co, majority 1.00 × 3, 0.97 × 2 and minority 0.99 × 2, 0.15, 0.10, 0.04.", "The electrons with a U may settle in several states, and this is the lowest that a search found in this cell.", "The band gap is indirect, from the zone-boundary point k = (1, 0, −0.5) to the zone-boundary point k = (0.5, 0.5, 0). Both edges of the gap belong to the majority spin. The least direct gap within one spin lies at the zone-boundary point k = (1, 0, −0.5). r²SCAN puts the filled 5f levels of plutonium too high and the empty ones too low, so the real gap may be much wider than r²SCAN's, as it was by 1.5 to 2 eV in our tests of three dioxides. Here k is in the reciprocal axes of the conventional cell.", "Spin–orbit coupling changes the gap by at most a third, and on average narrows the direct gaps by under a third of the least one, so the bands are taken not to be inverted by it."]}, "run_times": {"relaxation_and_ground_state": ["The learned potential PET-OMat, first guess at the structure, which DFT may not use (10 atoms): 10 s on 4 vCPUs (AMD EPYC).", "r²SCAN+U single point, 9 runs (10 atoms): from 24 s (48 k-points, spin-polarised, light settings) to 4.0 min (4×4×4 k-mesh, spin-polarised) on 4 vCPUs (Intel Xeon), summing to 14 min.", "r²SCAN+U single point, 23 runs (spin-polarised): from 28 s (20 atoms, 64 k-points, light settings) to 12 min (40 atoms, 96 k-points) on 16 vCPUs, summing to 37 min.", "r²SCAN+U search for the lowest filling of the orbitals, 2 runs (10 atoms, 16 k-points, spin-polarised, light settings): 31 s to 2.3 min each on 4 vCPUs (Intel Xeon).", "r²SCAN+U relaxation, 3 runs (spin-polarised): from 1.9 min (10 atoms, 5×5×5 k-mesh, 10 steps) to 23 min (40 atoms, 32 k-points, 8 steps) on 16 vCPUs (Intel Xeon), summing to 33 min.", "r²SCAN+U single point with band energies, 3 runs (10 atoms, 384 k-points, spin-polarised): from 49 s (bands at 15 k-points) to 83 s (bands at 258 k-points) on 16 vCPUs (Intel Xeon), summing to 3.5 min.", "r²SCAN+U single point with band energies (10 atoms, 96 k-points, bands at 18 k-points, spin-polarised): 92 s on 4 vCPUs (Intel Xeon).", "r²SCAN+U+SOC single point with band energies, 2 runs (10 atoms, 96 k-points): 87 s (bands at 18 k-points) and 3.8 min (with a search for the band edges over many further k-points) on 16 vCPUs (Intel Xeon).", "Together these used 22 vCPU-hours."]}}